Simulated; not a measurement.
{"material": "amorphous Al₄₈Si₃₆P₁₆ oxide", "family": "silicate glasses and oxynitrides", "design": {"base": "Al", "second": "P", "second_percent": 16, "third": "Si", "third_percent": 36, "fourth": null, "fourth_percent": 0, "nitrogen": 0}, "nominal_atomic_percent": {"Al": 16.9, "O": 64.79, "P": 5.63, "Si": 12.68}, "method": "One cell of this glass, which learned potentials quenched from the melt and DFT then relaxed. One cell's values scatter about the glass's. Springs kept the hot anions from pairing. So fast a quench leaves more disorder than a real glass has, and the composition may really crystallise or unmix. VASP then calculated the cells in r²SCAN+rVV10 at one k-point, without spin. A cell counts as relaxed if no force is over 0.15 eV/Å. A learned potential proposes how the ions follow a strain or a field, and directions in which it slides are pinned. That can leave one cell's modulus a fifth too high. The moduli are Voigt's averages, an upper bound. Neighbours are counted within 1.32 times the cation's usual distance to its three nearest anions, and their means are over the cations. The mean bond length averages each kind of bond's median. The formation energy is from the elements' crystals and molecules, whose runs had their own cutoff and k-meshes, with no correction. The electrons' responses are plain r²SCAN's. The spectrum is of independent electrons on a finer mesh, with the empty bands raised by HSE06's shift. Tauc's line is fitted where α is 30,000 to 200,000 per cm, and no gap is given where it ends well below the cells' lowest transitions. The index is at 633 nm, from ε∞ in a finite field, with that spectrum's dispersion.", "check_against_measurements": {"summary": "Against measurements on dense films and bulk glasses of oxides and oxynitrides, this method's mean error, and its root-mean-square error in a change, were: density 1% low and 5% (45 cases); Young's modulus 18% low and 21% (29 cases); index 1% high and 3% (34 cases); dielectric constant κ 3% low and 37% (76 cases); Tauc gap 13% low and 23% (31 cases, and 1 with no value). Over amorphous materials of all sorts, they were 1% high and 2% for 50 bond lengths, and 1% high and 13% for 53 coordination numbers. No formation energy or thermal conductivity was compared.", "properties": {"density": {"bar": "met", "least_change_taken_as_resolved": "12%"}, "Young's modulus": {"bar": "missed, with an error in a change of 21% (23% among films), against a bar of 11% and 64% for predicting no change", "least_change_taken_as_resolved": "26%"}, "refractive index": {"bar": "missed, with an error in a change of 4.1% among films, against a bar of 3.5% and 19% for predicting no change", "least_change_taken_as_resolved": "7%"}, "dielectric constant κ": {"bar": "missed, with an error in a change of 37% (45% among films), against a bar of 15% and 90% for predicting no change", "least_change_taken_as_resolved": "57%"}, "Tauc gap": {"bar": "missed, with an error in a change of 23%, against a bar of 9% and 39% for predicting no change", "least_change_taken_as_resolved": "26%"}, "mean bond length": {"bar": "missed, with an error in a change of 2.7% among films, against a bar of 2% and 22% for predicting no change", "least_change_taken_as_resolved": "4%"}, "mean coordination number": {"bar": "missed, with an error in a change of 13% (15% among films), against a bar of 10% and 69% for predicting no change", "least_change_taken_as_resolved": "17%"}}}, "atoms_in_the_cell": {"Al": 16, "O": 63, "P": 6, "Si": 12}, "density_g_per_cm3": 2.649, "youngs_modulus_gpa": 77.624, "mean_coordination": 4.147, "mean_bond_length_angstrom": 1.694, "formation_energy_ev_per_atom": -2.923, "static_dielectric_constant": 5.432, "refractive_index": 1.559, "tauc_gap_ev": 6.103, "bulk_modulus_gpa": 44.94, "shear_modulus_gpa": 32.02, "electronic_dielectric_constant": 2.401, "hse06_gap_between_levels_at_gamma_ev": 5.345, "failures": [], "structure_from_the_learned_potential": {"cubic_cell_side_angstrom": 10.719, "positions_angstrom": {"Al": [[1.339, 10.516, 9.924], [10.203, 8.965, 8.312], [7.946, 8.205, 6.532], [9.219, 6.888, 3.641], [6.763, 1.464, 8.926], [9.588, 0.09, 6.056], [0.156, 0.246, 1.968], [1.199, 4.181, 8.61], [10.336, 6.19, 6.876], [4.796, 7.524, 8.703], [7.027, 9.147, 4.12], [7.609, 8.047, 9.726], [6.933, 5.884, 7.437], [6.007, 3.458, 2.677], [10.201, 6.31, 10.021], [3.888, 5.454, 4.469]], "O": [[7.418, 2.598, 3.492], [6.704, 8.362, 2.633], [8.566, 6.509, 6.853], [5.175, 8.514, 10.181], [5.041, 6.591, 1.716], [9.537, 3.977, 2.472], [4.457, 0.242, 0.393], [0.84, 2.834, 7.501], [5.637, 2.194, 9.981], [3.833, 5.528, 6.168], [7.181, 7.001, 0.288], [5.303, 5.761, 8.25], [3.212, 2.555, 0.207], [9.222, 5.3, 0.26], [2.003, 0.901, 8.712], [6.48, 9.103, 5.86], [9.332, 7.712, 9.272], [10.471, 1.459, 3.107], [0.391, 3.546, 4.468], [9.271, 0.069, 1.209], [4.49, 8.716, 7.492], [8.912, 9.547, 7.176], [2.333, 1.34, 6.252], [3.166, 7.076, 9.162], [0.207, 7.907, 6.706], [6.864, 7.628, 8.14], [2.186, 9.586, 6.083], [7.013, 4.177, 1.403], [8.374, 8.066, 4.689], [0.998, 5.139, 6.338], [2.079, 5.296, 4.053], [0.118, 0.516, 7.197], [8.288, 1.281, 9.889], [4.816, 3.315, 7.224], [6.162, 0.096, 7.941], [2.864, 4.512, 8.469], [8.61, 1.32, 5.363], [10.24, 5.874, 4.722], [1.307, 3.203, 1.98], [1.13, 0.973, 0.583], [4.138, 7.214, 3.927], [7.775, 9.672, 10.279], [1.184, 8.987, 8.825], [0.927, 7.075, 10.604], [5.121, 2.203, 1.94], [7.947, 6.124, 2.579], [4.399, 0.005, 5.88], [0.957, 9.453, 2.067], [1.374, 7.933, 4.238], [0.851, 3.439, 10.143], [2.492, 7.194, 2.031], [5.031, 4.487, 3.668], [10.496, 9.858, 4.938], [2.631, 9.263, 10.61], [10.402, 7.216, 2.422], [7.341, 2.622, 7.78], [10.153, 10.314, 9.674], [2.71, 0.263, 3.989], [6.849, 4.632, 6.251], [4.211, 8.923, 1.972], [7.003, 0.153, 3.894], [10.676, 5.502, 8.506], [6.22, 1.986, 5.501]], "P": [[7.334, 1.511, 4.523], [2.929, 0.086, 5.416], [1.322, 1.423, 7.453], [3.967, 7.474, 2.451], [0.836, 4.974, 4.839], [8.844, 0.016, 10.481]], "Si": [[1.999, 7.9, 9.773], [8.471, 4.765, 1.545], [6.688, 7.014, 1.782], [5.381, 9.88, 6.917], [1.081, 7.969, 2.622], [4.235, 9.424, 0.375], [6.331, 3.16, 6.679], [4.108, 4.751, 7.537], [1.655, 2.613, 0.508], [0.868, 8.817, 5.468], [4.664, 1.865, 0.467], [0.026, 3.008, 2.941]]}}, "structure_relaxed_by_dft": {"cubic_cell_side_angstrom": 10.715, "positions_angstrom": {"Al": [[1.337, 10.504, 9.924], [10.199, 8.956, 8.304], [7.937, 8.19, 6.525], [9.218, 6.879, 3.644], [6.769, 1.482, 8.913], [9.583, 0.079, 6.044], [0.163, 0.244, 1.972], [1.184, 4.176, 8.601], [10.33, 6.184, 6.872], [4.806, 7.527, 8.7], [7.025, 9.147, 4.122], [7.605, 8.041, 9.722], [6.938, 5.871, 7.448], [6.007, 3.461, 2.683], [10.197, 6.306, 10.02], [3.883, 5.457, 4.474]], "O": [[7.416, 2.603, 3.5], [6.695, 8.365, 2.635], [8.561, 6.5, 6.865], [5.176, 8.509, 10.184], [5.039, 6.592, 1.707], [9.529, 3.982, 2.49], [4.44, 0.245, 0.396], [0.838, 2.822, 7.505], [5.64, 2.187, 9.981], [3.831, 5.549, 6.173], [7.188, 6.996, 0.289], [5.302, 5.757, 8.257], [3.218, 2.56, 0.226], [9.23, 5.289, 0.265], [1.994, 0.893, 8.71], [6.478, 9.103, 5.859], [9.328, 7.709, 9.273], [10.46, 1.453, 3.113], [0.393, 3.547, 4.471], [9.279, 0.085, 1.195], [4.49, 8.734, 7.505], [8.912, 9.532, 7.168], [2.338, 1.335, 6.26], [3.175, 7.073, 9.146], [0.212, 7.898, 6.698], [6.852, 7.624, 8.14], [2.186, 9.589, 6.073], [7.005, 4.177, 1.404], [8.359, 8.048, 4.689], [0.992, 5.123, 6.347], [2.081, 5.297, 4.071], [0.122, 0.506, 7.176], [8.293, 1.275, 9.864], [4.794, 3.319, 7.212], [6.177, 0.121, 7.919], [2.849, 4.514, 8.469], [8.603, 1.318, 5.365], [10.245, 5.88, 4.731], [1.301, 3.202, 1.984], [1.133, 0.973, 0.582], [4.139, 7.209, 3.919], [7.781, 9.662, 10.279], [1.182, 8.979, 8.814], [0.932, 7.067, 10.596], [5.143, 2.187, 1.949], [7.945, 6.123, 2.58], [4.394, 0.01, 5.87], [0.953, 9.437, 2.04], [1.393, 7.932, 4.222], [0.853, 3.435, 10.137], [2.499, 7.175, 2.018], [5.025, 4.49, 3.663], [10.491, 9.846, 4.921], [2.63, 9.252, 10.599], [10.401, 7.196, 2.422], [7.326, 2.666, 7.785], [10.151, 10.307, 9.663], [2.709, 0.276, 3.986], [6.82, 4.653, 6.229], [4.2, 8.916, 1.974], [6.994, 0.157, 3.908], [10.668, 5.502, 8.505], [6.218, 1.994, 5.502]], "P": [[7.33, 1.515, 4.528], [2.927, 0.093, 5.411], [1.318, 1.414, 7.452], [3.967, 7.464, 2.445], [0.837, 4.97, 4.849], [8.844, 0.014, 10.467]], "Si": [[2.002, 7.891, 9.755], [8.467, 4.762, 1.547], [6.688, 7.014, 1.783], [5.383, 9.89, 6.911], [1.086, 7.955, 2.607], [4.23, 9.422, 0.378], [6.314, 3.179, 6.669], [4.096, 4.761, 7.541], [1.656, 2.61, 0.512], [0.873, 8.805, 5.457], [4.668, 1.864, 0.476], [0.02, 3.004, 2.948]]}}, "run_times": ["melt and quench on the learned potential PET-MAD-S 1.6 (with VASP's single points, to correct its pressure), 6 runs (97 to 99 atoms): 7,129 to 7,896 s each on 4 vCPUs (AMD EPYC).", "r²SCAN+rVV10 relaxation in VASP, 6 runs (97 to 99 atoms): 225 to 375 s each on 16 vCPUs (AMD EPYC, Intel Xeon).", "r²SCAN response to a field in VASP, 4 runs (97 to 99 atoms): 854 to 1,425 s each on 16 vCPUs (AMD EPYC, Intel Xeon).", "r²SCAN response to a field in VASP (again, by damped steps, as the Born charges had missed their sum rule), with no result: 2,753 s on 16 vCPUs (AMD EPYC).", "r²SCAN+rVV10 force constants in VASP, 4 runs (97 to 99 atoms): 563 to 688 s each on 16 vCPUs (AMD EPYC).", "r²SCAN+rVV10 elastic constants in VASP, 6 runs (97 to 99 atoms): 648 to 1,205 s each on 16 vCPUs (AMD EPYC, Intel Xeon).", "HSE06 levels in VASP, 4 runs (97 to 99 atoms): 104 to 524 s each on 16 vCPUs (AMD EPYC).", "r²SCAN optical spectrum in VASP, 4 runs (97 to 99 atoms): 516 to 707 s each on 16 vCPUs (AMD EPYC).", "r²SCAN response to a field in VASP (again, by damped steps, as the Born charges had missed their sum rule) (97 atoms): 1,667 s on 16 vCPUs (AMD EPYC)."]}